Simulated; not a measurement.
{"material": "an amorphous solid of 37.5% Li, 12.5% P, 50.0% S by atoms", "nominal_atomic_percent": {"Li": 37.5, "P": 12.5, "S": 50.0}, "how_its_cells_were_made": "The learned potential PET-MAD-S 1.6 cooled 6 melts of about 96 atoms (starting temperature 1900 to 2000 K) at 53 to 55 K/ps, under 1 GPa and with its pressure corrected to DFT's, to 45% of their starting temperature, and then to 300 K in a few ps. VASP, in r²SCAN+rVV10 without spin, then relaxed each glass's atoms and volume at 0 K. The melts were cooled under a load, which was chosen to bring six trial glasses near their measured densities. So fast a quench leaves more disorder than a real glass has, and the composition may really crystallise or unmix.", "cell": "Number 1 of 6. One cell's values scatter about the glass's.", "atoms_in_the_cell": {"Li": 36, "P": 12, "S": 48}, "structure": {"method": "A learned potential's quench, last relaxed in r²SCAN+rVV10 by our DFT code.", "cubic_cell_side_angstrom": 12.265, "positions_angstrom": {"Li": [[9.01, 10.66, 6.01], [2.88, 1.37, 0.57], [8.66, 1.87, 4.65], [7.79, 4.73, 5.6], [9.58, 1.44, 7.93], [2.31, 10.26, 4.04], [3.04, 11.24, 9.11], [1.72, 4.56, 10.86], [10.46, 1.76, 0.41], [5.46, 10.57, 6.37], [9.31, 11.07, 3.0], [7.39, 7.4, 5.07], [6.33, 9.23, 2.83], [8.59, 9.62, 12.12], [4.65, 3.41, 4.31], [5.6, 1.68, 7.35], [7.12, 8.44, 9.13], [1.18, 1.54, 7.52], [4.89, 11.18, 11.56], [11.49, 0.4, 2.56], [9.88, 4.84, 1.48], [10.88, 4.23, 4.43], [2.06, 1.04, 4.53], [7.54, 2.81, 10.77], [11.44, 9.97, 0.83], [0.13, 8.44, 8.49], [5.64, 5.83, 8.26], [5.25, 3.28, 1.3], [1.59, 4.82, 7.01], [12.03, 7.83, 5.23], [3.94, 6.9, 10.56], [11.4, 6.63, 11.58], [7.53, 0.19, 1.07], [10.64, 11.54, 10.55], [2.1, 6.47, 2.23], [7.31, 6.19, 1.73]], "P": [[10.03, 7.66, 3.78], [1.52, 8.71, 11.17], [9.99, 5.44, 7.59], [2.54, 10.16, 0.32], [7.12, 11.48, 9.34], [11.87, 11.4, 6.45], [11.08, 3.54, 10.21], [1.44, 3.57, 3.21], [7.94, 2.51, 2.03], [4.77, 6.75, 5.31], [4.17, 3.35, 9.48], [5.37, 0.07, 3.69]], "S": [[3.28, 5.13, 8.88], [3.45, 1.72, 8.45], [3.27, 4.32, 2.65], [9.97, 2.56, 2.68], [9.84, 5.21, 9.69], [1.62, 11.51, 6.08], [2.66, 6.73, 5.54], [6.71, 0.47, 10.88], [5.44, 10.34, 9.03], [11.79, 9.07, 10.82], [10.75, 7.85, 1.79], [6.96, 3.37, 3.67], [7.61, 4.02, 0.58], [4.44, 1.2, 5.13], [5.31, 4.93, 6.01], [8.56, 9.13, 4.04], [6.15, 3.5, 8.96], [8.7, 10.21, 9.67], [8.94, 5.89, 3.67], [2.42, 11.84, 11.34], [9.75, 3.62, 6.65], [11.17, 9.52, 6.71], [5.67, 7.53, 0.1], [4.67, 10.45, 3.99], [8.41, 6.66, 7.3], [1.19, 10.43, 1.88], [10.74, 0.03, 4.95], [3.78, 3.31, 11.5], [0.45, 3.37, 9.09], [7.51, 0.1, 7.49], [1.71, 6.85, 12.03], [11.81, 6.24, 7.14], [5.53, 8.09, 6.66], [5.28, 7.08, 3.39], [9.8, 1.94, 10.3], [11.59, 0.17, 8.18], [9.28, 7.25, 0.45], [6.26, 9.51, 0.45], [6.51, 6.72, 10.65], [1.18, 3.17, 5.23], [1.23, 1.71, 2.31], [0.14, 5.05, 2.74], [5.05, 0.7, 1.76], [1.86, 7.96, 4.09], [9.87, 11.66, 0.8], [2.5, 8.7, 9.38], [11.66, 4.05, 12.09], [7.39, 12.18, 4.03]]}}, "density": {"method": "The volume that VASP's r²SCAN+rVV10 gave after the learned potential's quench.", "known_error": "It was about 4% under the measured density in 32 chalcogenide glasses and films.", "g_per_cm3": 1.94}, "thermal_conductivity": {"method": "Calculated by the harmonic theory of Allen and Feldman, in r²SCAN+rVV10 without spin, by our plane-wave PAW DFT code. That relaxed the cell's atoms again at its volume, to 0.003 eV/Å, and found its force constants by perturbation theory, at 420 eV and Γ. They were interpolated to 4×4×4 wavevectors, with the long-ranged forces of the Born charges. A mode's diffusivity sums its couplings to the others by the heat flux, and we gave that sum's delta function a Gaussian's standard deviation of 0.86 meV, which is four spacings of the lower half of the modes. The modes have Bose–Einstein statistics, and the structure is frozen at every temperature. Anharmonicity, the long free paths of sound waves, any electrons' heat and a film's interfaces are left out.", "known_error": "It usually reads low, and it failed its check on changes. For about 35 chalcogenide glasses and films at room temperature, it gave a median of about 0.75 of the measured value, and 0.6 to 1.15 for eight in ten. Most bulk selenides read about 0.7, as did Ge₂Sb₂Te₅, the best-measured film, while one laboratory's films and two Te-rich glasses mostly read high. It followed the changes among bulk Ge–Ga–Se glasses, but among like tellurides it did worse than assuming none. Other temperatures are unchecked, and many such glasses soften or crystallise below 600 K.", "at_300_k_w_per_m_k": 0.429, "along_x_y_and_z_at_300_k_w_per_m_k": [0.404, 0.453, 0.429], "by_temperature_w_per_m_k": {"100 K": 0.289, "150 K": 0.355, "200 K": 0.393, "250 K": 0.415, "300 K": 0.429, "400 K": 0.444, "500 K": 0.452, "600 K": 0.456}}, "dielectric_response": {"method": "Perturbation theory in r²SCAN+rVV10 by our DFT code, on one shifted k-point, with the ions' part from the harmonic modes at Γ. One soft mode can dominate that part in a cell.", "known_error": "These weren't checked against measurements, and defect levels in a quenched cell's gap can inflate them. In 99 chalcogenide cells the electronic constant was a median 6% above that of a method in VASP, and the static one 9%.", "electronic_dielectric_constant": 4.37, "static_dielectric_constant": 10.4, "mean_born_charges_e": {"Li": 1.12, "P": 2.27, "S": -1.41}}, "run_times": ["r²SCAN+rVV10 relaxation, perturbation theory with a field and Allen–Feldman sums in our DFT code (96 atoms): 376 s on 16 vCPUs (AMD EPYC)."]}